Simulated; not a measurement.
{"film": "CuAl", "face": "η₂-CuAl(001)", "precursor": "[Cu(iPr-amd)]2", "co_reactants": ["AlI3", "H2"], "abbreviations": {"HiPr-amd": "N,N'-diisopropylacetamidine, C8H18N2", "iPr-amd": "N,N'-diisopropylacetamidinate, C8H17N2"}, "about": "A calculated cycle of thermal atomic layer deposition (ALD), in growth on one face of the film itself, so it says nothing of nucleation on another material. Its values are calculated, and use a measurement only where they say so. The precursor and the process may never have been tried, and volatility wasn't calculated. * marks an adsorbed species, (g) a gas and (s) a solid. Formulas show which atoms are joined, and no multiple bonds.", "caveat": "In rev-vdW-DF2's tests of this slab with Cl, CO and an adatom, a finer k-mesh than the energies' moved an energy of adsorption by up to 0.02 eV (1.6%), a wider cell (where the site was the same) by 0.01 eV (1.1%), and more held layers by 0.05 eV (3.6%), where the percentages are of those energies' mean size. The film is taken to be this form of the crystal, though it may grow in another, or be amorphous.", "series": ["Thermal ALD on η₂-CuAl(001) with AlI3 and then H2, in which the metal's precursor changes", "Thermal ALD on η₂-CuAl(001) from [Cu(iPr-amd)]2, in which the co-reactant changes", "Thermal ALD from [Cu(iPr-amd)]2 and AlI3 and then H2, in which the film or its face changes"], "conditions": "[Cu(iPr-amd)]2 at 10 Pa for 2 s, then AlI3 at 100 Pa for 10 s, then H2 at 100 Pa for 10 s, each followed by 5 s in vacuum. Single Cu(iPr-amd) units are in equilibrium with larger molecules, which are taken to land as such units with no barrier. Single AlI3 units are in equilibrium with larger molecules, which are taken to land as such units with no barrier.", "method": {"slab": "The slab was cut from the crystal at rev-vdW-DF2's lattice (a = 12.064, b = 4.085, c = 6.914 Å), and is 11.3 Å thick, with its lowest 70% of atoms held and Al and Cu outermost. That cell is monoclinic, with β = 124.9°. In rev-vdW-DF2 it had the lowest surface energy of 43 endings of 6 low-index faces that aren't polar, each in its smallest cell, at chemical potentials midway between those of the film's equilibria with its two neighbouring solids.", "dft": "Plane-wave PAW DFT in our DFT code. Each adsorbed fragment and each step was calculated alone on a slab about 11 to 14 Å wide. Learned potentials proposed poses and paths, and rev-vdW-DF2 gave the structures and the adsorbates' harmonic vibrations. r²SCAN+rVV10, optB88-vdW and RPBE are single points on those. optB88-vdW is close kin to rev-vdW-DF2, so their agreement shows little. RPBE has no dispersion, and can leave a molecule unbound on those structures, which acts as a false barrier to its landing, so its kinetics means little for bulky precursors.", "network": "The steps were listed by rule: the loss of each ligand, the scissions of small fragments, chosen transfers of H and of ligands, and the ways to volatile products. A step outside that list may be faster. A metal complex or silane that any of our cycles doses is taken only in the pose in which it lands, even where a step makes it on the face. Some have a form that is lower by 0.2 to about 2 eV, so such a step can be far too slow. A larger ligand breaks down only by the one or two routes that a rough search with the learned potential PET-MAD found easiest, and takes H in one order. That choice matters: for one Ru precursor, adding other cycles' carbon fragments cut the growth 7 to 600 times, and the precursor's own deposition thousands of times. The co-reactant by itself runs on all this cycle's steps, which depend on the precursor's ligands, so its own deposit, and whether growth counts as self-limited, can differ greatly between cycles on one face.", "rates": "Harmonic transition-state theory, on the adsorbates' own modes less a saddle's lowest, with those under 50 cm⁻¹ raised to that, and ideal gases with their full entropy. There's no tunnelling, and equivalent paths count once. Diffusion and a molecule's landing in its adsorbed state are assumed to have no barrier. An atom joins or leaves a solid, with no barrier, as a bare adatom. On a flat face a lone one usually lies well above the solid, so the last ligand may leave more easily at a real step or island. A metal atom can also do so with one of the face's O, as at a kink, and in a further run with one halogen. Either can give etching, which may or may not be real. Where DFT's layers of a compound film's own elements, or of Al or Zn, gather into islands, atoms also pass straight between those and the solids, which can speed etching as well as growth, though a step's values are a lone adatom's. Other atoms first have to leave theirs.", "simulation": "Our own mean-field rate equations, with 15 sites a nm² and nothing fitted to measurements, ran from the clean face for up to 100 cycles. Residues can go on building up for thousands, so even a growth that isn't marked as still changing may later fall, or stop. By-products never return, one with a metal, Si or B but no C or H leaves no faster than its vapour pressure in that functional allows (where it isn't also a reactant, and the calculated solids and 100 Pa of O2 can make it up; RPBE's is often many powers of ten above the others', and can give false etching), and the face keeps its structure. In a cycle, residues stay on top and block the face, and a solid that their chemical potentials favour is only noted. The precursor was also run by itself, on the steps that all its cycles on this face share, and once more with its metal's carbides, nitrides, oxides and phosphides free to grow and one atomic layer of the film within reach. Any carbon of its own can also become graphite, with no barrier, in a third such run, and in no other. In those three its own O, and its N except on a nitride, are crowded as its other fragments are. No other solid has a surface of its own, so the model can miss the growth of an oxide that ends a real window. The cycles ended sooner only where they repeated exactly, or were very slow to integrate. Any others are marked as still changing if their deposit varied by over 5% plus 0.005 atoms a nm² in the last 30, unless they swing. A swing's mean can depend on the time steps. The metal and each calculated compound of the film's two elements can grow, with no barrier to nucleation or to mixing, though a bare metal atom reaches a compound only through its pure solid, and one atomic layer of the earlier film can react in each cycle, or in the whole of a reactant's run by itself. Many windows rest on that depth. Bare foreign adatoms that are under 1e-20 a site name no solid, unless the face also holds islands of them, or bare carbon chains.", "crowding": "A fragment's binding weakens as in DFT's layers of it, or of one with the same two or more atoms other than H, and steeply beyond the densest, which a small cell can make too sharp for a large ligand. Any other, and NH3, is raised by the layer's spreading pressure times its van der Waals footprint, and if it's volatile by at most its binding. Any attraction in DFT's layers is left out, unless single atoms gather into islands. A gas with a calculated vapour pressure counts as volatile above 1e-4 Pa, a sharp switch that can itself start or stop the growth. Only this cycle's own layers lend their curves, so another cycle on this face may crowd the same fragment differently. A molecule that may lie on top of the layer takes almost no room, so one that evaporates slowly can pile up past a layer. A metal complex's saddle is raised as its reactants are, and any other by the mean of its two sides. There are no hydrogen bonds between unlike species, so NH3 and H2O are hindered too much. In 5678 of our rev-vdW-DF2 calculations of a fragment or a saddle in a layer of another, made after this rule was chosen, the mean rise was 0.52 eV, and 0.80 eV by this rule, whose mean error was 0.50 eV (77% of the rises' mean size). 40% of those layers were of O, CO, Cl or F, and 75% on pure metals. A full layer can jam, since a step's products need their whole size in it, which can give a false lack of growth. Growth can be very sensitive to those sizes: making one residue 7% smaller cut one cycle's a hundredfold, and giving fragments that differ only in H their own sizes, in place of one, moved some onsets by over 200 K, in several functionals alike. The model also assumes that H crowds only H, that bare metal atoms crowd only each other, that a co-reactant's own O, N, halogen, Si, B, Al or Zn species crowd only each other (but for O beside a halide or oxide precursor), and that all the rest crowd each other. In DFT's layers those groups do crowd each other. The assumption stands in for a real layer's defects and for reactions on top of it, so the groups' amounts can add up to more than a real face holds. One further run has a single group. Where a layer was calculated in two cells, and its lone fragment binds more strongly in the wider one than in the narrower, that gain is left out, as is any smaller repulsion."}, "checks_against_measurements": ["This model missed our pass mark against published processes (70% of each outcome right, and temperatures within 50 K, better than guessing their median and 75% in order). So did an earlier version, whose cases guided its changes. It ran at its own doses, on flat faces, and is fitted to no case, but wasn't built blind to any. Growth counted, self-limited or not, at any temperature that the paper tried, unless one foreign solid stayed favoured. The figures are rev-vdW-DF2's. Its new cases are too few for a pass. Of 6 processes that grew the metal, it grew it in 3, but all of those are just old cases with one more dose. In 6 that grew an oxide or a nitride, it grew no metal, but nothing else either. For 7 precursors, its temperatures of decomposition were a mean 219 K from the published ones (42% of the absolute temperature; +162 K with its sign), or 120 K (23%; +40 K) if their carbon can become graphite, against 85 K for guessing their median. Many of the published ones are only upper bounds, and one is disputed. On the old cases, which are no test of the changes, it grew the metal in 19 of the 24 that did (RPBE in 4, and rev-vdW-DF2 in 2 if every adsorbate crowds every other), and wrongly in 3 of the 11 that didn't. It was off by 78 K (16%; +58 K) in 18 lowest reported temperatures of growth, against 47 K for guessing, and by 267 K (50%; +255 K) in 8 of decomposition, or 126 K (24%; +37 K) with graphite, against 86 K. Temperatures outside 50 to 650 °C count as those ends, and without graphite 9 of the 15 precursors didn't decompose below 650 °C. Most of the processes that grew the metal burn the ligands of Ru, Rh or Ir, and none confirms the model's growth from a chloride, or of a silicide or an aluminide.", "The model also missed our pass mark on published processes for Co, Cu, Ni, Pt, W and four nitrides, with no silicide or aluminide among them. They were listed beforehand, but the model was then changed after runs on closely related cycles, and a few weren't calculated. In rev-vdW-DF2 it grew the metal in 13 of 15 that did (7 if every adsorbate crowds every other, and 4 in RPBE), though two of those were only a Cu precursor's own decomposition. The count stayed at 13 until more of nitrogen's steps were added, which made it 14, but that came after these results had been seen, so the gain is no test. It grew the metal in just 2 of 12 more that had been set aside as poorer tests. It grew a conducting nitride in 2 of 10 that did, and only from 450 °C. Of 28 that gave an oxide, another nitride or nothing, it wrongly grew the conductor in 11 (4 with that crowding), and nothing in 14. With O₂ or O₃ as the only co-reactant, all 12 processes of Co, Cu, Ni and W really gave oxides, but it gave the metal in 7. It was off by a mean 122 K (23% of the absolute temperature; +89 K with its sign) in 11 lowest reported temperatures of growth, most of all on the nitrides, against 79 K for guessing their median. In 11 temperatures of decomposition, many only bounds and none on Cu or Ni, it was off by 264 K (51%; +264 K), or 135 K (26%; +84 K) with graphite, against 66 K. Those figures count as 650 °C the 2 that didn't grow below that, and the 7 that didn't decompose (1 with graphite).", "Against the tabulated enthalpies of 26 whole reactions of 12 precursors (halides, carbonyls and RuO₄), for each molecule of precursor, the mean absolute error was 1.57 eV (47% of the mean size) in rev-vdW-DF2, 1.59 (47%) in r²SCAN+rVV10, 1.94 (57%) in optB88-vdW and 1.76 (52%) in RPBE. Every one was too far uphill in every method, so the methods' spread doesn't show this error. VASP repeated three of them in all but RPBE, and was a further 0.05 to 0.36 eV uphill (2% to 13% of the error). In rev-vdW-DF2, 93 differences between them of over 0.3 eV (5.1 on average) were 15% off, and 95% had the right sign. So rev-vdW-DF2 missed our pass mark (0.5 eV and 15%). For 3 that burn two precursors' ligands, the mean absolute error was 5.53 eV (8.9% of the mean size) in rev-vdW-DF2, 4.46 (7.1%) in r²SCAN+rVV10, 5.67 (9.1%) in optB88-vdW and 4.88 (7.8%) in RPBE. So rev-vdW-DF2 missed our pass mark (the same).", "Against 15 barriers of small molecules on Ru, Rh, Ir and NiAl, derived from measurements (three are those of functionals that match molecular beams, one of them RPBE), the mean absolute error was 0.41 eV (46% of the mean size) in rev-vdW-DF2, 0.50 (55%) in r²SCAN+rVV10, 0.35 (39%) in optB88-vdW and 0.16 (18%) in RPBE. On average rev-vdW-DF2 put the 7 from the gas 0.56 eV (77%) too low, the 5 splittings on the surface 0.29 eV (31%) too low and the 3 recombinations 0.28 eV (22%) too high. In rev-vdW-DF2, 29 differences between them of over 0.2 eV (0.87 on average) were 58% off, and 86% had the right sign. So rev-vdW-DF2 missed our pass mark (0.2 eV and 25%, with differences under 50% off and 85% right in sign). RPBE met it. Trends between faces are barely tested. No measured case had a halogen, a precursor or a large ligand, or was on Mo or a silicide.", "Against 9 binding energies of H, O and small molecules on Ru, Rh and Ir, derived from measurements, the mean absolute error was 0.33 eV (29% of the mean size) in rev-vdW-DF2, 0.49 (43%) in r²SCAN+rVV10, 0.33 (29%) in optB88-vdW and 0.29 (25%) in RPBE. In rev-vdW-DF2, all of them were too strong. RPBE's error is mostly that of NH₃ and two alkanes, which it binds too weakly or not at all. In rev-vdW-DF2, 7 differences between them of over 0.2 eV (0.61 on average) were 25% off, and 100% had the right sign. So rev-vdW-DF2 missed our pass mark (0.2 eV and 25%, with differences under 50% off and 85% right in sign). Trends between faces are barely tested. No measured case had a halogen, a precursor or a large ligand, or was on Mo or a compound."], "this_network": {"fragments": 98, "steps": {"with a saddle": 131, "with no saddle on their lowest proposed path": 1, "with an estimated top": 1, "dropped, since a fragment of theirs falls apart by itself": 1}, "layers": 15}, "how_steps_are_given": "Each functional's list is the reaction energy and the barrier (electronic, in eV), and log10 of the rate constant per second at 200, 300 and 400 °C. All are for the bare face, and count from reactants that lie apart, so crowding changes them. A rate is the constant times each reactant's coverage, and a landing's is for one site at its dose's pressure. The bonds and the prefactor are rev-vdW-DF2's, and the prefactor goes with the electronic barrier at 300 °C. The lists of fastest steps rank only scissions, chosen transfers and desorption, and not additions or most other reverse steps, which may be faster.", "cycle": {"simulation": "rev-vdW-DF2's at 425 °C", "outcome": "self-limited growth, off the film's composition, with solid C favoured", "its last cycle's balance for each Cu atom, to two figures, without traces but with side reactions, which an endless supply of gas can make huge": "0.51 [Cu(iPr-amd)]2(g) + 2.7 AlI3(g) → Cu(s) + 0.065 AlHI2(g) + 2.6 AlI(g) + 0.78 CH3CH(CH3)NCHCH3(g) + 0.37 CH2CCH2(g) + 0.15 CH3CCH(g) + 0.17 C2H4(g) + 0.11 C2H2(g) + 1.2 HCN(g) + 0.35 H2(g) + 1.9 I2(g) + 0.51 CH3(g) + 0.2 CH4(g) + 1.1 HI(g) + 0.34 I(g)", "doubt": "For its gases to leave at 425 °C, the model's crowding has to weaken their binding: I2's by at least 1.5 eV. On a real face they may stay, or react in another way.", "route": "One closed route along that cycle's net flows, for one unit of Cu. Others run beside it, so its net reaction needn't be the balance. On balance this route takes up no H2.", "net": {"reaction": "1/2 [Cu(iPr-amd)]2(g) + 7/6 AlI3(g) → Cu(s) + 7/6 AlI(g) + CH3CH(CH3)NCHCH3(g) + 2/3 CH2CCH2(g) + HCN(g) + 7/3 HI(g)", "electronic energy, and free energy at 200, 300 and 400 °C with each gas at 1 bar, in eV": {"rev-vdW-DF2": [7.23, 3.24, 2.52, 1.81], "r²SCAN+rVV10": [8.06, 4.07, 3.35, 2.64], "optB88-vdW": [7.26, 3.27, 2.55, 1.84], "RPBE": [6.16, 2.17, 1.45, 0.74]}, "agreement": "The functionals agree on the sign at 300 °C, where they differ by up to 1.90 eV, or 77% of its mean size.", "by_other_methods": {"about": "Enthalpy at 298 K, partly from measurement. The gases and the solid's free atoms are in each method, in Gaussians, with rev-vdW-DF2's vibrations. The atoms condense by their elements' measured enthalpies of sublimation (CRC Handbook, 2000), and a compound forms from its elements in rev-vdW-DF2. It has no spin–orbit coupling, whose lowering of a heavy atom would put deposition further downhill. No rate or simulation uses it. Against the tabulated enthalpies of 12 reductions of gaseous halides and oxides by H₂, the mean absolute error was 0.46 eV (20% of the mean size) in ωB97M-V, 0.55 (23%) in ωB97M(2) and 0.35 (15%) in CCSD(T). So ωB97M-V missed our pass mark (0.5 eV and 15%). On the 26 reactions by which the slabs' methods were checked, the mean absolute error was 0.72 eV (21% of the mean size) in ωB97M-V, 0.85 (25%) in ωB97M(2) and 0.32 (9.4%) in CCSD(T). On the 3 that burn ligands, the mean absolute error was 1.68 eV (2.7% of the mean size) in ωB97M-V, 1.68 (2.7%) in ωB97M(2) and 0.32 (2.1%) in CCSD(T) (on the 1 that gave a value). No scored case had Rh or Ir.", "enthalpy_at_25_°C_eV": {"ωB97M-V": 6.87, "ωB97M(2)": 7.33}}}, "doses": [{"dose": "[Cu(iPr-amd)]2", "sum": "1/2 [Cu(iPr-amd)]2(g) → Cu(s) + CH3CH(CH3)NCHCH3(g) + 1/3 CH2CCH2(g) + CHCN* + 11/6 H2(g)", "steps": [{"step": "[Cu(iPr-amd)]2(g) → 2 Cu(iPr-amd)*", "times": "1/2", "rev-vdW-DF2": [-4.18, 0.0, 3.6, 3.6, 3.5], "r²SCAN+rVV10": [-4.56, 0.0, 3.6, 3.6, 3.5], "optB88-vdW": [-4.41, 0.0, 3.6, 3.6, 3.5], "RPBE": [-1.77, 0.0, 3.6, 3.6, 3.5]}, {"step": "Cu(iPr-amd)* → Cu* + iPr-amd*", "rev-vdW-DF2": [-0.21, 0.81, 3.8, 5.3, 6.4], "r²SCAN+rVV10": [0.0, 1.06, 1.2, 3.2, 4.6], "optB88-vdW": [-0.29, 0.73, 4.7, 6.0, 7.0], "RPBE": [-0.18, 0.96, 2.3, 4.0, 5.3], "bonds_at_the_saddle": "Cu–N 3.22 Å", "log10_prefactor": 12.5}, {"step": "iPr-amd* → CH3CH(CH3)NCCH3* + CH3CH(CH3)N*", "rev-vdW-DF2": [0.15, 1.14, 1.1, 3.1, 4.5], "r²SCAN+rVV10": [0.15, 1.31, -0.7, 1.6, 3.2], "optB88-vdW": [0.06, 1.08, 1.8, 3.6, 5.0], "RPBE": [0.15, 1.43, -1.9, 0.6, 2.3], "bonds_at_the_saddle": "C–N 1.95 Å", "log10_prefactor": 13.1}, {"step": "CH3CH(CH3)N* → CH3C(CH3)N* + H*", "rev-vdW-DF2": [-0.22, 0.11, 12.8, 12.8, 12.7], "r²SCAN+rVV10": [-0.03, 0.31, 10.7, 11.0, 11.3], "optB88-vdW": [-0.31, 0.06, 13.0, 13.1, 13.1], "RPBE": [-0.44, 0.11, 12.8, 12.8, 12.8], "bonds_at_the_saddle": "C–H 1.62 Å", "log10_prefactor": 13.8}, {"step": "CH3C(CH3)N* → CH3C(CH2)N* + H*", "rev-vdW-DF2": [-0.02, 1.1, 1.7, 3.5, 4.7], "r²SCAN+rVV10": [0.05, 1.23, 0.3, 2.3, 3.7], "optB88-vdW": [-0.1, 1.05, 2.2, 3.9, 5.0], "RPBE": [0.28, 1.35, -0.9, 1.3, 2.8], "bonds_at_the_saddle": "C–H 1.82 Å", "log10_prefactor": 13.1}, {"step": "CH3C(CH2)N* → CH2C(CH2)N* + H*", "rev-vdW-DF2": [0.2, 1.11, 2.1, 3.9, 5.2], "r²SCAN+rVV10": [0.16, 1.2, 1.1, 3.1, 4.5], "optB88-vdW": [0.15, 1.11, 2.1, 3.9, 5.2], "RPBE": [0.36, 1.23, 0.8, 2.9, 4.3], "bonds_at_the_saddle": "C–H 2.03 Å", "log10_prefactor": 13.7}, {"step": "CH2C(CH2)N* → CH2C(CH)N* + H*", "rev-vdW-DF2": [1.16, 2.01, -6.6, -3.1, -0.7], "r²SCAN+rVV10": [1.41, 2.19, -8.5, -4.7, -2.0], "optB88-vdW": [1.06, 2.04, -6.9, -3.4, -0.9], "RPBE": [1.22, 2.12, -7.7, -4.1, -1.5], "bonds_at_the_saddle": "C–H 1.88 Å", "log10_prefactor": 14.6}, {"step": "CH2C(CH)N* → CH2CN* + CH*", "rev-vdW-DF2": [-0.06, 1.42, -0.6, 1.9, 3.7], "r²SCAN+rVV10": [-0.32, 1.35, 0.2, 2.6, 4.3], "optB88-vdW": [-0.08, 1.42, -0.6, 1.9, 3.7], "RPBE": [-0.31, -0.4, 2.1, 3.8], "bonds_at_the_saddle": "C–C 2.23 Å", "log10_prefactor": 14.4}, {"step": "CH2CN* → CHCN* + H*", "rev-vdW-DF2": [0.31, 1.2, 1.9, 3.9, 5.2], "r²SCAN+rVV10": [0.48, 1.38, 0.0, 2.3, 3.9], "optB88-vdW": [0.21, 1.15, 2.4, 4.3, 5.6], "RPBE": [0.43, 1.33, 0.5, 2.7, 4.2], "bonds_at_the_saddle": "C–H 1.75 Å", "log10_prefactor": 14.4}, {"step": "CH* → C* + H*", "times": "1/3", "rev-vdW-DF2": [0.83, 1.92, -5.7, -2.4, 0.0], "r²SCAN+rVV10": [1.11, 2.23, -9.0, -5.0, -2.3], "optB88-vdW": [0.73, 1.89, -5.4, -2.1, 0.2], "RPBE": [0.84, 1.97, -6.2, -2.8, -0.3], "bonds_at_the_saddle": "C–H 1.81 Å", "log10_prefactor": 14.5}, {"step": "CH* + C* → CHC*", "times": "1/3", "rev-vdW-DF2": [-0.18, 1.57, -3.6, -0.7], "r²SCAN+rVV10": [-0.22, 1.63, -4.2, -1.2, 1.0], "optB88-vdW": [-0.17, 1.63, -4.2, -1.1, 1.0], "RPBE": [-0.3, 1.63, -4.2, -1.2, 0.9], "bonds_at_the_saddle": "C–C 2.07 Å", "log10_prefactor": 13.1}, {"step": "CHC* → C2* + H*", "times": "1/3", "rev-vdW-DF2": [0.29, 0.88, 4.1, 5.5, 6.5], "r²SCAN+rVV10": [0.19, 0.87, 4.2, 5.6, 6.6], "optB88-vdW": [0.25, 0.91, 3.8, 5.3, 6.3], "RPBE": [0.43, 1.13, 3.3, 4.6], "bonds_at_the_saddle": "C–H 1.77 Å", "log10_prefactor": 13.3}, {"step": "CH3CH(CH3)NCCH3* + H* → CH3CH(CH3)NCHCH3*", "rev-vdW-DF2": [-0.11, 0.32, 9.1, 9.6, 10.0], "r²SCAN+rVV10": [-0.06, 0.36, 8.7, 9.3, 9.8], "optB88-vdW": [-0.07, 0.37, 8.6, 9.2, 9.7], "RPBE": [0.07, 0.44, 7.9, 8.6, 9.2], "bonds_at_the_saddle": "C–H 1.59 Å", "log10_prefactor": 12.5}, {"step": "CH3CH(CH3)NCHCH3* → CH3CH(CH3)NCHCH3(g)", "rev-vdW-DF2": [1.75, 1.75, 0.9, 4.0, 6.2], "r²SCAN+rVV10": [1.73, 1.73, 1.1, 4.1, 6.3], "optB88-vdW": [1.93, 1.93, -1.0, 2.4, 4.8], "RPBE": [0.47, 0.47, 13.0, 13.1, 13.1], "log10_prefactor": 19.4}, {"step": "C2* + CH* → CHCC*", "times": "1/3", "rev-vdW-DF2": [-0.53, -1.8, 0.7, 2.5], "r²SCAN+rVV10": [-0.31, 1.68, -4.8, -1.7, 0.4], "optB88-vdW": [-0.52, 1.42, -2.1, 0.5, 2.3], "RPBE": [-0.58, 1.53, -3.3, -0.5, 1.5], "bonds_at_the_saddle": "C–C 1.93 Å", "log10_prefactor": 13.0}, {"step": "CHCC* + H* → CH2CC*", "times": "1/3", "rev-vdW-DF2": [-0.56, 0.68, 6.1, 7.3, 8.1], "r²SCAN+rVV10": [-0.63, 0.71, 5.7, 7.0, 7.9], "optB88-vdW": [-0.45, 0.74, 5.4, 6.7, 7.6], "RPBE": [-0.51, 0.66, 6.3, 7.5, 8.3], "bonds_at_the_saddle": "C–H 1.72 Å", "log10_prefactor": 13.2}, {"step": "CH2CC* + H* → CH2CCH*", "times": "1/3", "rev-vdW-DF2": [-0.57, 0.71, 5.9, 7.2, 8.1], "r²SCAN+rVV10": [-0.63, 0.69, 6.1, 7.4, 8.2], "optB88-vdW": [-0.53, 0.74, 5.6, 6.9, 7.8], "RPBE": [-0.64, 0.68, 6.2, 7.4, 8.3], "bonds_at_the_saddle": "C–H 1.71 Å", "log10_prefactor": 13.4}, {"step": "CH2CCH* + H* → CH2CCH2*", "times": "1/3", "rev-vdW-DF2": [-0.84, 0.84, 4.4, 5.9, 7.0], "r²SCAN+rVV10": [-0.89, 0.93, 3.5, 5.1, 6.3], "optB88-vdW": [-0.79, 0.9, 3.8, 5.4, 6.5], "RPBE": [-0.94, 0.84, 4.4, 5.9, 7.0], "bonds_at_the_saddle": "C–H 1.75 Å", "log10_prefactor": 13.3}, {"step": "CH2CCH2* → CH2CCH2(g)", "times": "1/3", "rev-vdW-DF2": [2.38, 2.38, -6.9, -2.6, 0.4], "r²SCAN+rVV10": [2.46, 2.46, -7.7, -3.3, -0.2], "optB88-vdW": [2.48, 2.48, -7.9, -3.4, -0.3], "RPBE": [1.61, 1.61, 4.3, 6.2], "log10_prefactor": 18.4}, {"step": "2 H* → H2*", "times": "11/6", "rev-vdW-DF2": [0.36, 0.85, 4.6, 6.1, 7.2], "r²SCAN+rVV10": [0.34, 0.98, 3.3, 5.0, 6.2], "optB88-vdW": [0.46, 0.93, 3.8, 5.4, 6.6], "RPBE": [0.26, 0.89, 4.3, 5.8, 6.9], "bonds_at_the_saddle": "H–H 0.97 Å", "log10_prefactor": 13.6}, {"step": "H2* → H2(g)", "times": "11/6", "rev-vdW-DF2": [0.05, 0.05, 12.0, 12.0, 11.9], "r²SCAN+rVV10": [0.05, 0.05, 12.1, 12.0, 11.9], "optB88-vdW": [0.06, 0.06, 11.9, 11.9, 11.8], "RPBE": [-0.01, 0.0, 12.7, 12.5, 12.4], "log10_prefactor": 12.4}, {"step": "Cu* → Cu(s)", "reaction_energy_eV": {"rev-vdW-DF2": -0.56, "r²SCAN+rVV10": -0.84, "optB88-vdW": -0.5, "RPBE": -0.47}}]}, {"dose": "AlI3", "sum": "7/6 AlI3(g) + 2/3 CHCN* → 7/6 AlI(g) + 2/3 HCN(g) + 1/3 C2* + 7/3 I*", "steps": [{"step": "AlI3(g) → AlI3*", "times": "7/6", "rev-vdW-DF2": [-2.52, 0.0, 4.6, 4.6, 4.5], "r²SCAN+rVV10": [-2.61, 0.0, 4.4, 4.6, 4.5], "optB88-vdW": [-2.61, 0.0, 4.6, 4.6, 4.5], "RPBE": [-1.45, 0.0, 4.6, 4.6, 4.5]}, {"step": "AlI3* → AlI2* + I*", "times": "7/6", "rev-vdW-DF2": [-0.08, 0.15, 11.2, 11.5, 11.7], "r²SCAN+rVV10": [-0.01, 0.35, 9.0, 9.7, 10.1], "optB88-vdW": [-0.06, 0.13, 11.4, 11.6, 11.8], "RPBE": [0.0, 0.36, 9.0, 9.7, 10.1], "bonds_at_the_saddle": "Al–I 3.65 Å", "log10_prefactor": 12.8}, {"step": "AlI2* → AlI* + I*", "times": "7/6", "rev-vdW-DF2": [-0.13, 0.14, 11.1, 11.3, 11.5], "r²SCAN+rVV10": [0.04, 0.36, 8.7, 9.4, 9.9], "optB88-vdW": [-0.18, 0.05, 12.0, 12.1, 12.2], "RPBE": [-0.12, 0.17, 10.8, 11.1, 11.3], "bonds_at_the_saddle": "Al–I 3.35 Å", "log10_prefactor": 12.6}, {"step": "CHCN* → CN* + CH*", "times": "2/3", "rev-vdW-DF2": [0.65, 2.12, -8.2, -4.4, -1.7], "r²SCAN+rVV10": [0.56, 2.2, -9.1, -5.1, -2.3], "optB88-vdW": [0.61, 2.05, -7.5, -3.8, -1.2], "RPBE": [0.65, 2.14, -8.4, -4.5, -1.8], "bonds_at_the_saddle": "C–C 2.29 Å", "log10_prefactor": 14.2}, {"step": "AlI* → AlI(g)", "times": "7/6", "rev-vdW-DF2": [2.11, 2.11, -5.6, -1.9, 0.7], "r²SCAN+rVV10": [2.36, 2.36, -8.3, -4.1, -1.2], "optB88-vdW": [2.11, 2.11, -5.7, -1.9, 0.7], "RPBE": [1.58, 1.58, 0.0, 2.8, 4.7], "log10_prefactor": 16.6}, {"step": "CH* → C* + H*", "times": "1/3", "values": "as above"}, {"step": "CH* + C* → CHC*", "times": "1/3", "values": "as above"}, {"step": "CHC* → C2* + H*", "times": "1/3", "values": "as above"}, {"step": "CN* + H* → HCN*", "times": "2/3", "rev-vdW-DF2": [0.13, 0.8, 4.4, 5.8, 6.8], "r²SCAN+rVV10": [0.22, 0.89, 3.4, 5.0, 6.1], "optB88-vdW": [0.19, 0.87, 3.6, 5.1, 6.3], "RPBE": [0.1, 0.88, 3.4, 5.0, 6.2], "bonds_at_the_saddle": "C–H 1.29 Å", "log10_prefactor": 12.8}, {"step": "HCN* → HCN(g)", "times": "2/3", "rev-vdW-DF2": [1.39, 1.39, 2.2, 4.6, 6.4], "r²SCAN+rVV10": [1.35, 1.35, 2.6, 5.0, 6.7], "optB88-vdW": [1.5, 1.5, 1.0, 3.7, 5.6], "RPBE": [0.89, 0.89, 7.5, 9.0, 10.1], "log10_prefactor": 16.9}]}, {"dose": "H2", "sum": "1/3 CHCN* + 11/6 H2(g) + 1/3 C2* + 7/3 I* → 1/3 CH2CCH2(g) + 1/3 HCN(g) + 7/3 HI(g)", "steps": [{"step": "CHCN* → CN* + CH*", "times": "1/3", "values": "as above"}, {"step": "H2(g) → H2*", "times": "11/6", "rev-vdW-DF2": [-0.05, 0.0, 5.8, 5.7, 5.7], "r²SCAN+rVV10": [-0.05, 0.0, 5.8, 5.7, 5.7], "optB88-vdW": [-0.06, 0.0, 5.8, 5.7, 5.7], "RPBE": [0.01, 0.01, 5.8, 5.7, 5.7]}, {"step": "C2* + CH* → CHCC*", "times": "1/3", "values": "as above"}, {"step": "H2* → 2 H*", "times": "11/6", "rev-vdW-DF2": [-0.36, 0.49, 6.2, 6.9, 7.3], "r²SCAN+rVV10": [-0.34, 0.64, 4.6, 5.6, 6.2], "optB88-vdW": [-0.46, 0.47, 6.5, 7.1, 7.5], "RPBE": [-0.26, 0.63, 4.7, 5.7, 6.3], "bonds_at_the_saddle": "H–H 0.97 Å", "log10_prefactor": 11.2}, {"step": "CHCC* + H* → CH2CC*", "times": "1/3", "values": "as above"}, {"step": "CH2CC* + H* → CH2CCH*", "times": "1/3", "values": "as above"}, {"step": "CH2CCH* + H* → CH2CCH2*", "times": "1/3", "values": "as above"}, {"step": "CH2CCH2* → CH2CCH2(g)", "times": "1/3", "values": "as above"}, {"step": "CN* + H* → HCN*", "times": "1/3", "values": "as above"}, {"step": "HCN* → HCN(g)", "times": "1/3", "values": "as above"}, {"step": "H* + I* → HI*", "times": "7/3", "rev-vdW-DF2": [1.73, 1.8, -5.9, -2.6, -0.2], "r²SCAN+rVV10": [1.77, 1.84, -6.3, -2.8, -0.4], "optB88-vdW": [1.85, 1.91, -7.1, -3.5, -1.0], "RPBE": [1.68, 1.73, -5.2, -1.9, 0.3], "bonds_at_the_saddle": "I–H 1.65 Å", "log10_prefactor": 13.3}, {"step": "HI* → HI(g)", "times": "7/3", "rev-vdW-DF2": [0.38, 0.38, 10.9, 11.5, 11.8], "r²SCAN+rVV10": [0.38, 0.38, 10.9, 11.5, 11.9], "optB88-vdW": [0.42, 0.42, 10.5, 11.1, 11.6], "RPBE": [-0.02, 0.0, 13.0, 13.1, 13.1], "log10_prefactor": 14.8}]}]}, "competing_reactions": {"fastest_steps_of_each_reactant_and_ligand": {"Cu(iPr-amd)*": [{"step": "Cu(iPr-amd)* → Cu* + iPr-amd*", "values": "as above"}, {"step": "Cu(iPr-amd)* → Cu(CH3CH(CH3)NC(CH2)NCH(CH3)CH3)* + H*", "rev-vdW-DF2": [0.15, 1.22, 1.8, 3.7, 5.1], "r²SCAN+rVV10": [0.27, 1.24, 1.6, 3.6, 4.9], "optB88-vdW": [0.04, 1.24, 1.6, 3.6, 4.9], "RPBE": [0.4, 1.6, -2.2, 0.4, 2.3], "bonds_at_the_saddle": "C–H 1.59 Å", "log10_prefactor": 14.5}, {"step": "Cu(iPr-amd)* + H* → Cu* + HiPr-amd*", "rev-vdW-DF2": [0.21, 1.36, -1.3, 1.2, 2.9], "r²SCAN+rVV10": [0.45, 1.39, -1.6, 0.9, 2.7], "optB88-vdW": [0.17, 1.49, -2.6, 0.1, 2.0], "RPBE": [0.45, 1.44, -2.1, 0.5, 2.4], "bonds_at_the_saddle": "Cu–N 2.07 Å, N–H 1.41 Å", "log10_prefactor": 13.2}, {"step": "Cu(iPr-amd)* → Cu(iPr-amd)(g)", "rev-vdW-DF2": [4.29, 4.29, -24.9, -17.2, -11.7], "r²SCAN+rVV10": [4.74, 4.74, -29.7, -21.1, -15.1], "optB88-vdW": [4.44, 4.44, -26.5, -18.5, -12.9], "RPBE": [2.65, 2.65, -7.5, -2.8, 0.5], "log10_prefactor": 20.6}], "AlI3*": [{"step": "AlI3* → AlI2* + I*", "values": "as above"}, {"step": "AlI3* → AlI3(g)", "rev-vdW-DF2": [2.52, 2.52, -8.8, -4.3, -1.2], "r²SCAN+rVV10": [2.61, 2.61, -9.8, -5.2, -1.9], "optB88-vdW": [2.61, 2.61, -9.8, -5.1, -1.9], "RPBE": [1.45, 1.45, 2.6, 5.0, 6.8], "log10_prefactor": 17.8}], "H2*": [{"step": "H2* → H2(g)", "values": "as above"}, {"step": "H2* → 2 H*", "values": "as above"}], "iPr-amd*": [{"step": "iPr-amd* → CH3CH(CH3)NCCH3* + CH3CH(CH3)N*", "values": "as above"}, {"step": "iPr-amd* → CH3CH(CH3)NC(CH2)NCH(CH3)CH3* + H*", "rev-vdW-DF2": [0.36, 1.44, -0.1, 2.2, 3.8], "r²SCAN+rVV10": [0.39, 1.56, 1.1, 2.9], "optB88-vdW": [0.31, 1.43, 0.0, 2.2, 3.8], "RPBE": [0.72, 1.8, -3.9, -1.0, 1.1], "bonds_at_the_saddle": "C–H 1.87 Å", "log10_prefactor": 14.8}]}, "the_precursor_alone": {"about": "One dose and purge of the precursor on the clean face at 400 °C, in rev-vdW-DF2's simulation.", "gases_given_off_less_taken_up_per_nm2": {"H2(g)": 7.9, "CH3CH(CH3)NCHCH3(g)": 2.7, "[Cu(iPr-amd)]2(g)": -2.5, "CH3CCH(g)": 0.62, "CH2CCH2(g)": 0.22, "C2H2(g)": 0.12, "CH3CH(CH3)NCCH2(g)": 0.097}, "left_on_each_nm2": {"CHCN*": 2.5, "CH2C(CH2)N*": 1.7, "Al(iPr-amd)*": 1.5, "Cu*": 0.51, "C*": 0.44, "Al*": 0.33}, "one_of_its_routes": "26/5 CuAl(s) + [Cu(iPr-amd)]2(g) → 4/5 Cu9Al4(s) + 2 Al(iPr-amd)*", "steps": [{"step": "[Cu(iPr-amd)]2(g) → 2 Cu(iPr-amd)*", "values": "as above"}, {"step": "Cu(iPr-amd)* → Cu* + iPr-amd*", "times": "2", "values": "as above"}, {"step": "Cu* → Cu(s)", "times": "2", "values": "as above"}, {"step": "9/5 CuAl(s) → 1/5 Cu9Al4(s) + Al*", "times": "26/9", "reaction_energy_eV": {"rev-vdW-DF2": 0.4, "r²SCAN+rVV10": 0.63, "optB88-vdW": 0.31, "RPBE": 0.45}}, {"step": "Al* + iPr-amd* → Al(iPr-amd)*", "times": "2", "rev-vdW-DF2": [0.44, 1.07, 1.5, 3.5, 4.9], "r²SCAN+rVV10": [0.37, 1.17, 0.4, 2.6, 4.1], "optB88-vdW": [0.51, 1.11, 1.1, 3.1, 4.6], "RPBE": [0.43, 1.29, -0.8, 1.5, 3.2], "bonds_at_the_saddle": "Al–N 2.53 Å", "log10_prefactor": 12.9}, {"step": "9/4 Cu(s) + Al* → 1/4 Cu9Al4(s)", "times": "8/9", "reaction_energy_eV": {"rev-vdW-DF2": -0.84, "r²SCAN+rVV10": -1.13, "optB88-vdW": -0.69, "RPBE": -0.91}}]}, "by_thermodynamics": {"about": "Each reactant's most favourable overall reaction by itself or with the film, whatever its rate, among the calculated solids and this network's gases, by rev-vdW-DF2's free energy at 300 °C.", "[Cu(iPr-amd)]2": {"reaction": "134/5 CuAl(s) + [Cu(iPr-amd)]2(g) → 16/5 Cu9Al4(s) + 5/2 Al4C3(s) + 4 AlN(s) + 17/2 CH4(g)", "electronic energy, and free energy at 200, 300 and 400 °C with each gas at 1 bar, in eV": {"rev-vdW-DF2": [-16.46, -21.68, -22.56, -23.44], "r²SCAN+rVV10": [-18.46, -23.69, -24.56, -25.44], "optB88-vdW": [-18.21, -23.44, -24.31, -25.19], "RPBE": [-13.8, -19.03, -19.9, -20.79]}, "agreement": "The functionals agree on the sign at 300 °C, where they differ by up to 4.66 eV, or 20% of its mean size."}, "AlI3": "none", "H2": "none"}, "decomposition_in_the_gas": {"method": "Single points in Gaussian bases in our DFT code, on PBE0-D3(BJ) structures, for the single steps that a search with the learned potential OrbMol-v2 found likeliest. Saddles have transition-state theory's rates, and bonds that break without one a ceiling, from rejoining at every collision. The rates are for 10 Pa of the vapour in 100 Pa of N2, and are forward ones alone, so less is lost where the products rejoin. Surfaces, chains and routes of several steps aren't counted, and can be far faster. Against 5 measured rates of silanes' and aluminium alkyls' eliminations at high pressure, the rates were off by a mean factor of 18.1 in ωB97M-V, 19.8 in PBE0-D3(BJ) and 86.0 in r²SCAN-D4. As free-energy barriers, in ωB97M-V, 8 differences between them of over 0.2 eV (0.68 on average) were 29% off, and 100% had the right sign. So ωB97M-V missed our pass mark (tenfold, with differences under 50% off and 85% right in sign). No transition metal's rate was checked, nor the slowing at low pressure. These rates aren't in the simulation.", "[Cu(iPr-amd)]2": {"fastest_at_400_°C": "Cu(iPr-amd) → CuH + CH3CH(CH3)NC(CH3)NC(CH3)CH3", "doubts": ["These are the rates of the route through single Cu(iPr-amd) alone, and neither the vapour's rate nor a ceiling on it: at 300 °C it's mostly oligomers, which may decompose far faster by themselves."], "log10 of the calculated channels' forward rate per second at 200, 300 and 400 °C": {"ωB97M-V": [-9.6, -4.2, -0.9], "PBE0-D3(BJ)": [-11.1, -5.0, -1.5], "r²SCAN-D4": [-12.3, -6.6, -3.1], "ωB97M(2)": [-13.4, -6.9, -2.8]}, "notes_on_the_results": {"doubts": ["The splitting of Cu2(iPr-amd)2 isn't counted as decomposition. In ωB97M-V, under 0.1% of the formula units in 10 Pa are single Cu(iPr-amd) at 100 °C, and under 0.1% at 400 °C. The total lacks their reactions with each other, and the oligomers' own channels."]}}, "AlI3": {"fastest_at_400_°C": "AlI3 → AlI2 + I", "log10 of a ceiling on the calculated channels' forward rate per second at 200, 300 and 400 °C": {"ωB97M-V": [-21.0, -15.3, -11.3], "PBE0-D3(BJ)": [-20.9, -15.2, -11.2], "r²SCAN-D4": [-20.4, -14.8], "ωB97M(2)": [-22.0, -16.1, -12.0], "CCSD(T)": [-21.9, -16.1, -12.0]}, "notes_on_the_results": {"doubts": ["The splitting of Al2I6 isn't counted as decomposition. In ωB97M-V, 14.1% of the formula units in 10 Pa are single AlI3 at 100 °C, and 100% at 400 °C. The total lacks their reactions with each other, and the oligomers' own channels."]}}, "H2": {"fastest_at_400_°C": "H2 → 2 H", "log10 of a ceiling on the calculated channels' forward rate per second at 200, 300 and 400 °C": {"ωB97M-V": [-39.8, -31.6, -25.8], "PBE0-D3(BJ)": [-38.0, -30.1, -24.5], "r²SCAN-D4": [-39.4, -31.3, -25.6], "ωB97M(2)": [-39.8, -31.6, -25.8], "CCSD(T)": [-40.2, -31.9, -26.1]}}}}, "simulated_growth": {"about": "Simulated every 25 °C. Growth is the metal's atoms a nm² in the last cycle, and counts from 0.15. It's unlimited, as in chemical vapour deposition, if it's over 30 or if a dose of the precursor by itself still deposits over a quarter as much after 200 to 1,900 s of it, on the shared steps, which lack any traps or routes that this cycle's add. That deposit may then still be changing, by tenfold or more. What one reactant deposits otherwise is named at about that share, and etching is a net loss of the metal. Such rates assume an endless supply of gas. Self-limited growth needn't be saturated, since the cycle may clear the residues that stop a reactant by itself. A window is where growth is self-limited, the metal's share of the deposit is within 9 at.% of the film's, the precursor doesn't go on depositing with its residues, and no foreign solid is named. One is named only if it's favoured at the end of every dose (in unlimited growth, of the precursor's), among the elements and the incomplete set of compounds, nearly all binary, that were calculated. The face also has to hold over one atom a nm² of each of its foreign elements, even if only in whole ligands, so a solid may be favoured within a window too. Of several, the one that gains most for each of its atoms is named, though another may be more stable. All four functionals put every checked deposition from a halide, a carbonyl or RuO4 too far uphill, by about half of its enthalpy's mean size, so a lack of growth, or etching, may be false even where they agree.", "doubt": "Any metal from the precursor by itself grows at this compound face's rates, though it would soon cover the face, so such growth may be false. As the precursor lands, a ligand already lets go of much of its hold on the metal, so its binding includes that, and its first barriers aren't those of the whole molecule. Whether a search finds such a form is partly chance, and can make similar precursors' binding differ by over 2 eV. The precursor's carbon has no sink in the model's main runs, so any that stays shuts the face, and limits the growth by assumption. A lack of deposition by the precursor alone, or a window's upper end, is therefore no sign that it's stable. In the other limit, if its carbon can also become graphite with no barrier, which may be too easy, the precursor alone first goes on depositing at 525 °C in rev-vdW-DF2. Only bare C atoms and chains become graphite, so any other fragments can jam the face, and delay that by over 100 K. Up to 400 °C the film is etched as CuI in only some functionals (350 to 400 °C in RPBE), so that may be their error. At 350 °C that gas's vapour pressure is about 1e-5 Pa in rev-vdW-DF2, 1e-9 Pa in r²SCAN+rVV10, 1e-6 Pa in optB88-vdW and 1e2 Pa in RPBE.", "rev-vdW-DF2": {"outcomes": {"50 to 125 °C": "no growth of CuAl", "150 to 400 °C": "no growth of CuAl, with solid C favoured", "425 to 450 °C": "self-limited growth, off the film's composition, with solid C favoured", "475 to 525 °C": "self-limited growth, off the film's composition", "550 °C": "etching", "575 to 650 °C": "etching; a dose converts or removes nearly all of the main solid within reach, so the amounts may depend on that assumed depth"}, "°C": [100, 150, 200, 250, 300, 350, 400], "Cu in a cycle": [0, -0.0058, 0, -0.011, 0.014, 0.023, 0.15], "Al in a cycle": [0, -0.0068, -0.0071, -0.014, 0, 0, 0], "Cu from the precursor alone, with no sink for its carbon": [0, 0, 0, 0, 0, 0.0081, 0], "Cu from the precursor alone, if its residues can form solids, and its carbon graphite, with no barrier": [0, 0, 0, 0, 0, 0.0079, 0], "still_changing_in_the_last_cycle": "300 °C", "earlier_cycles_that_did_grow_where_the_last_doesn't,_if_ten_or_more": {"300 °C": 36, "325 °C": 27, "350 °C": 12}, "C left in broken ligands by its first dose": [3.1, 12, 12, 12, 12, 12, 11], "at_400_°C_where_the_cycles_give_no_growth": {"left_on_each_nm2": {"Cu*": 8.2, "CHCN*": 5.1, "I*": 4.8, "C*": 0.19}, "most_limiting_step": "CHCN* → CN* + CH*, in the dose and purge of H2. Its barrier on the bare face is 2.12 eV. Made ten times faster both ways, it raises the growth a few cycles later from 0.15 to 1, the most of 40 tried that pile up no residue. Over the last 20 of 200 more cycles the mean growth is 1 with that haste, and 0.15 without."}}, "r²SCAN+rVV10": {"outcomes": {"50 to 175 °C": "no growth of CuAl", "200 to 400 °C": "no growth of CuAl, with solid C favoured", "425 to 475 °C": "self-limited growth, off the film's composition, with solid C favoured", "500 to 525 °C": "self-limited growth, off the film's composition", "550 to 650 °C": "unlimited growth, off the film's composition, with solid C favoured"}, "°C": [100, 150, 200, 250, 300, 350, 400], "Cu in a cycle": [0.031, 0, 0, -0.008, -0.0066, 0.027, 0.082], "Al in a cycle": [0, 0, -0.012, -0.013, -0.01, -0.0065, 0.022], "Cu from the precursor alone, with no sink for its carbon": [0, 0, 0, 0, 0, 0, 0], "Cu from the precursor alone, if its residues can form solids, and its carbon graphite, with no barrier": [0, 0, 0, 0, 0, 0, 0], "still_changing_in_the_last_cycle": "100 and 250 to 400 °C", "where_the_film_loses_almost_only_Al,_which_can't_last": "200 °C", "earlier_cycles_that_did_grow_where_the_last_doesn't,_if_ten_or_more": {"125 °C": 13}, "C left in broken ligands by its first dose": [2.8, 11, 12, 14, 11, 12, 11], "at_400_°C_where_the_cycles_give_no_growth": {"left_on_each_nm2": {"CHCN*": 4.9, "I*": 4.2, "Cu*": 3.9, "CH2C(CH2)N*": 0.28}, "most_limiting_step": "None was confirmed. Making H* + I* → HI* ten times faster both ways raises the growth a few cycles later from 0.083 to 0.25, the most of 39 tried that pile up no residue, but that gain fades. Over the last 20 of 200 more cycles the mean growth is 0.086 with that haste, and 0.085 without. No other step was followed so long."}}, "optB88-vdW": {"outcomes": {"50 to 125 °C": "no growth of CuAl", "150 to 375 °C": "no growth of CuAl, with solid C favoured", "400 to 450 °C": "self-limited growth, off the film's composition, with solid C favoured", "475 to 500 °C": "self-limited growth, off the film's composition", "525 °C": "no growth of CuAl", "550 °C": "etching", "575 to 650 °C": "etching; a dose converts or removes nearly all of the main solid within reach, so the amounts may depend on that assumed depth"}, "°C": [100, 150, 200, 250, 300, 350, 400], "Cu in a cycle": [0, -0.013, -0.023, -0.017, 0.0059, 0.012, 0.35], "Al in a cycle": [0, -0.014, -0.031, -0.027, 0, 0, 0], "Cu from the precursor alone, with no sink for its carbon": [0, 0, 0, 0, 0, 0, 0], "Cu from the precursor alone, if its residues can form solids, and its carbon graphite, with no barrier": [0, 0, 0, 0, 0, 0.0073, 0], "still_changing_in_the_last_cycle": "75 and 200 to 275 °C", "earlier_cycles_that_did_grow_where_the_last_doesn't,_if_ten_or_more": {"100 °C": 29, "125 °C": 10, "300 °C": 21}, "C left in broken ligands by its first dose": [11, 12, 12, 12, 12, 12, 11], "at_375_°C_where_the_cycles_give_no_growth": {"left_on_each_nm2": {"Cu*": 8.2, "I*": 5.4, "CHCN*": 5.2, "C*": 0.29}, "most_limiting_step": "CHCN* → CN* + CH*, in the dose and purge of H2. Its barrier on the bare face is 2.05 eV. Made ten times faster both ways, it raises the growth a few cycles later from 0.055 to 0.3, the most of 42 tried that pile up no residue. Over the last 20 of 200 more cycles the mean growth is 0.31 with that haste, and 0.055 without."}}, "RPBE": {"outcomes": {"50 to 150 °C": "no growth of CuAl", "175 to 325 °C": "no growth of CuAl, with solid C favoured", "350 to 375 °C": "etching, with solid C favoured", "400 to 450 °C": "etching, with solid C favoured; a dose converts or removes nearly all of the main solid within reach, so the amounts may depend on that assumed depth", "475 to 650 °C": "etching; a dose converts or removes nearly all of the main solid within reach, so the amounts may depend on that assumed depth"}, "°C": [100, 150, 200, 250, 300, 350, 400], "Cu in a cycle": [0.017, 0.059, 0.0097, 0, -0.018, -0.58, -7.5], "Al in a cycle": [0, 0, 0, -0.0057, -0.041, -0.58, -7.5], "Cu from the precursor alone, with no sink for its carbon": [0, 0, 0.023, 0, 0, 0, 0], "Cu from the precursor alone, if its residues can form solids, and its carbon graphite, with no barrier": [0, 0, 0.023, 0, 0, 0.013, 0.0054], "still_changing_in_the_last_cycle": "50, 100 and 175 to 225 °C", "earlier_cycles_that_did_grow_where_the_last_doesn't,_if_ten_or_more": {"50 °C": 29, "75 °C": 14, "100 °C": 18, "125 °C": 19, "150 °C": 15, "175 °C": 73, "200 °C": 50, "225 °C": 23}, "C left in broken ligands by its first dose": [0, 0.014, 0.36, 4.1, 11, 11, 11], "at_325_°C_where_the_cycles_give_no_growth": {"left_on_each_nm2": {"Cu*": 8.2, "CHCN*": 2.8, "I*": 2.3, "CH2C(CH2)N*": 1.8}}}, "rev-vdW-DF2, if every adsorbate crowds every other": {"50 to 175 °C": "no growth of CuAl", "200 to 400 °C": "no growth of CuAl, with solid C favoured", "425 to 500 °C": "self-limited growth, off the film's composition, with solid C favoured", "525 °C": "self-limited growth, off the film's composition", "550 °C": "unlimited growth, off the film's composition, with solid C favoured", "575 to 650 °C": "etching; a dose converts or removes nearly all of the main solid within reach, so the amounts may depend on that assumed depth"}, "rev-vdW-DF2, if a metal atom can join or leave the film with one halogen, as at a kink": {"50 to 125 °C": "no growth of CuAl", "150 to 400 °C": "no growth of CuAl, with solid C favoured", "425 to 450 °C": "self-limited growth, off the film's composition, with solid C favoured", "475 to 525 °C": "self-limited growth, off the film's composition", "550 °C": "etching", "575 to 650 °C": "etching; a dose converts or removes nearly all of the main solid within reach, so the amounts may depend on that assumed depth"}}, "one_simulated_cycle": {"about": "Cycle 16 of rev-vdW-DF2's simulation at 425 °C, on each nm². Only the largest amounts are given.", "doses": [{"dose": "[Cu(iPr-amd)]2", "gases_given_off_less_taken_up": {"H2(g)": 2.5, "CH3CH(CH3)NCHCH3(g)": 0.67, "[Cu(iPr-amd)]2(g)": -0.43, "CH3CCH(g)": 0.13, "CH2CCH2(g)": 0.083, "HCN(g)": 0.039, "C2H2(g)": 0.026}, "left_after_its_purge": {"Cu*": 8.2, "CHCN*": 4.8, "I*": 4.3, "C*": 0.62, "CHCC*": 0.23, "CuI*": 0.13}, "change_in_solids": {"Cu(s)": 0.87}}, {"dose": "AlI3", "gases_given_off_less_taken_up": {"AlI3(g)": -2.3, "AlI(g)": 2.2, "I2(g)": 1.6, "HCN(g)": 0.28, "I(g)": 0.27, "AlHI2(g)": 0.056, "CuI(g)": 0.013}, "left_after_its_purge": {"Cu*": 8.2, "I*": 5.2, "CHCN*": 4.5, "C*": 0.86, "CHCC*": 0.23, "CuI*": 0.13}, "change_in_solids": {}}, {"dose": "H2", "gases_given_off_less_taken_up": {"H2(g)": -2.2, "HI(g)": 0.91, "HCN(g)": 0.73, "CH3(g)": 0.43, "CH2CCH2(g)": 0.24, "CH4(g)": 0.18, "C2H4(g)": 0.15}, "left_after_its_purge": {"Cu*": 8.2, "I*": 4.3, "CHCN*": 3.8, "C*": 0.51, "CuI*": 0.14}, "change_in_solids": {}}]}, "simulated_window_up_to_400_°C": {"rev-vdW-DF2": "none", "r²SCAN+rVV10": "none", "optB88-vdW": "none", "RPBE": "none", "agreement": "No functional has one.", "rev-vdW-DF2, if every adsorbate crowds every other": "none", "rev-vdW-DF2, if a metal atom can join or leave the film with one halogen, as at a kink": "none", "self-limited growth, without the window's other conditions": {"rev-vdW-DF2": "none", "r²SCAN+rVV10": "none", "optB88-vdW": "400 °C", "RPBE": "none"}}}